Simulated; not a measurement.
{"formula": "Sr3Ce2ThP6", "space_group": "C2/m", "property": "effective masses", "method": {"name": "r²SCAN+rVV10 without spin–orbit coupling or phonons, as the bare bands' conductivity masses, averaged over each edge's carriers at 300 K", "program": "The DFT code and BoltzTraP2 26.3.1"}, "notes": ["A carrier's mass is the harmonic mean over directions.", "The distance to the next band is the least at one k-point, among the states within 0.1 eV of the edge.", "A density-of-states mass gives the effective density of states at 300 K, and can lie under the conductivity mass where a band isn't parabolic.", "Spin–orbit coupling splits a degenerate valence top, and can make the holes' density-of-states mass lighter.", "Values are capped at 50 mₑ. A heavier mass is only rough, and the interpolation's noise can make it far too light.", "In reality an actinide's 5f bands are much changed by spin–orbit coupling and by correlation, which are left out, so the figures for any edge that is made of them are only a rough guide.", "Coordinates of k are in the reciprocal axes of the conventional cell.", "The remaining notes are on the crystal's structure and ground state.", "r²SCAN leaves the 4f electron of trivalent Ce at the Fermi level, which can make an insulator a metal. A partly filled 4f shell has several states in r²SCAN, and a calculation can end in one that is up to 0.1 eV per atom above the lowest."], "caution": "Some of these results are doubtful; see the notes after them.", "values": {"electron_mass_mₑ": 45, "electron_masses_by_direction_mₑ": {"at 3° from the normal to the ab plane": 28, "at 3° from a": "over 50", "along b": "over 50"}, "electron_density_of_states_mass_mₑ": 21, "effective_density_of_conduction_states_at_300_K_per_cm3": 2.4e+21, "conduction_bottom_at": "near k = (0.2, 1, 0.4)", "distance_to_the_next_conduction_band_eV": 0.0, "hole_mass_mₑ": 1.1, "hole_masses_by_direction_mₑ": {"along a": 0.94, "along b": 0.94, "normal to the ab plane": 1.4}, "hole_density_of_states_mass_mₑ": 1.8, "effective_density_of_valence_states_at_300_K_per_cm3": 6e+19, "valence_top_at": "Γ", "distance_to_the_next_valence_band_eV": 0.0}, "structure": {"cell": {"a": 7.312, "b": 12.665, "c": 7.364, "beta": 109.33}, "sites": [["Sr", "2a", 0, 0, 0], ["Sr", "4g", 0, 0.3336, 0], ["Ce", "4h", 0, 0.1667, 0.5], ["Th", "2d", 0, 0.5, 0.5], ["P", "4i", 0.2365, 0, 0.7211], ["P", "8j", 0.2422, 0.3314, 0.7208]], "relaxed_in": "r²SCAN+rVV10", "starting_structure": "a calculated one from the Alexandria database"}, "ground_state": {"method": "r²SCAN+rVV10", "program": "dft", "energy_above_hull_meV_per_atom": 1, "magnetic_order": "none"}, "notes_on_the_results": {"notes": ["Electrons, whose edge lies at a point near k = (0.2, 1, 0.4): 28.1 mₑ at 3° from the normal to the ab plane, 54 at 3° from a and 76 along b, with a harmonic mean of 44.7. Their density-of-states mass, with all bands and valleys, is 20.9 mₑ. At the edge's own wavevector, the next band lies 0.05 eV higher. Among the states within 0.1 eV of the edge, that vertical distance falls to zero.", "Two bands meet at the valence top, to within 5 meV.", "HSE06 puts the conduction bottom at zone-boundary point k = (0.5, 0.5, −0.5), so the electrons' masses may differ from these.", "The conduction band may be cerium's 4f, which r²SCAN misplaces.", "The remaining notes are on the crystal's structure and ground state.", "At its size, the gap in r²SCAN+rVV10 is typically 20 to 40% too narrow, by our tests, and can be under half the real one.", "Its Ce comes out tetravalent, with no moment, which is doubtful in a compound without N, O, F or Cl: in our tests Ce was trivalent in all 30 such compounds that had a gap and a measured structure, though most of their formulas ask for that. So the real crystal, if it exists, may have moments on Ce, and then a narrower gap or none, whatever the method's usual error."], "on_the_method": {"known_error": "We have no test on bands as narrow as its electrons', whose masses depend strongly on the functional, and whose real carriers often hop as small polarons."}}, "run_times": {"this_property": ["r²SCAN+rVV10 single point with band energies, 6 runs (12 atoms, 84 k-points): from 12 s (bands at 60 k-points) to 56 s (bands at 320 k-points) on 16 vCPUs (Intel Xeon), summing to 3.0 min.", "r²SCAN+rVV10 single point with band energies (12 atoms, 84 k-points, bands at 1 k-point): 31 s on 4 vCPUs (Intel Xeon).", "BoltzTraP2, band interpolation and Boltzmann transport (12 atoms, 20 bands, 679 irreducible k-points): 54 s on 4 vCPUs (AMD EPYC).", "Together these used 54 vCPU-minutes."]}}